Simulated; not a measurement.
{"formula": "CsV3O6(SeO3)2", "space_group": "P6_3", "property": "surface energy and band edges", "of": {"face": "(0 0 0 1)", "terminations": ["Se, with 3 O at 0.74 Å beneath it as cut", "Se, with Cs at 0.45 Å beneath it as cut"]}, "method": {"name": "r²SCAN on a slab", "program": "dft"}, "notes": ["The cut breaks 6.8 Cs–O (3.21 Å) bonds per nm², besides 6.8 Cs–O (3.76 Å) contacts, for the two new faces together.", "The slab's two sides differ, so its energy and stress are their means, and any pair of numbers is in the order of the terminations.", "The slab is bare and stoichiometric. A learned potential (PET-OMat) chose its cut.", "The remaining notes are on the crystal's structure and ground state.", "In a chromate or an alkali metal's vanadate, the gap in r²SCAN can be too wide, as four were by 15 to 23% in our tests."], "caution": "Some of these results are doubtful; see the notes after them.", "structure": {"cell": {"a": 7.124, "c": 11.732}, "sites": [["Cs", "2b", "1/3", "2/3", -0.0063], ["V", "6c", 0.1225, 0.3331, 0.3115], ["Se", "2a", 0, 0, 0.0942], ["Se", "2b", "1/3", "2/3", 0.5323], ["O", "6c", 0.0819, 0.5377, 0.2856], ["O", "6c", 0.1164, 0.8663, 0.1572], ["O", "6c", 0.121, 0.8704, 0.8426], ["O", "6c", 0.1995, 0.7834, 0.471]], "relaxed_in": "r²SCAN", "starting_structure": "a measured one from the Crystallography Open Database", "slab": {"atoms": 72, "thickness_A": 23.5, "surface_cell": {"a": 7.12, "b": 7.12, "gamma": 120.0}}}, "values": {"mean_surface_energy_J_per_m2": null, "ionisation_energy_eV": null, "electron_affinity_eV": null}, "ground_state": {"method": "r²SCAN", "program": "dft", "energy_above_hull_meV_per_atom": 0, "magnetic_order": "none"}, "notes_on_the_results": {"notes": ["As cut, the slab has an electric field inside, from a polar cut or from charge that passes between its sides, and it wasn't relaxed. Another termination of this face needn't have one. Such a field tilts a slab's levels, and makes its energy depend on its thickness. So its figures are unreliable, and none is given as a value."], "on_the_method": {"known_error": "None applies, since it gives no value."}}, "run_times": {"this_property": ["The learned potential PET-OMat, first guess at the structure, which DFT may not use (36 atoms): 11 s on 4 vCPUs (Intel Xeon).", "The learned potential PET-OMat, screening and relaxations of candidate slabs, 8 runs: from 9 s (at most 128 atoms) to 14 min (at most 200 atoms, 8 faces) on 16 vCPUs, summing to 37 min.", "r²SCAN single point, 17 runs: from 14 s (72 atoms, 4 k-points, cell with vacuum) to 16 min (144 atoms, 24 k-points, cell with vacuum) on 16 vCPUs, summing to 41 min.", "r²SCAN single point, 5 runs (36 atoms): from 38 s (3×3×3 k-mesh) to 85 s (36 k-points) on 4 vCPUs (Intel Xeon), summing to 4.9 min.", "r²SCAN single point, 3 runs (cell with vacuum): from 7.2 min to 20 min (both of those: 216 atoms, 24 k-points) on 32 vCPUs, summing to 44 min.", "r²SCAN relaxation in a fixed cell, 8 runs (cell with vacuum): from 80 s (108 atoms, 6 k-points, 8 steps) to 6.4 min (144 atoms, 12 k-points, 5 steps) on 16 vCPUs, summing to 26 min.", "r²SCAN single point with band energies, 2 runs (108 atoms, 6 k-points, bands at 14 k-points, cell with vacuum): 84 s to 2.2 min each on 16 vCPUs.", "r²SCAN single point with band energies, 2 runs (36 atoms, bands at 1 k-point): 38 s (18 k-points) and 43 s (32 k-points) on 4 vCPUs (Intel Xeon).", "HSE06 single point with band energies (36 atoms, 32 k-points, bands at 1 k-point): 45 s on 16 vCPUs (AMD EPYC).", "HSE06 single point, 2 runs (72 atoms, 4 k-points, cell with vacuum): 80 s to 2.2 min each on 16 vCPUs (AMD EPYC).", "Together these used 54 vCPU-hours.", "These runs were for 8 cuts of its faces together."]}}